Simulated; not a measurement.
{"formula": "CdIn4As4S", "space_group": "R3m", "property": "band gap under pressure", "method": {"name": "r²SCAN+rVV10, from cells of slightly less and more volume with the shape and atoms relaxed, at 0 K", "program": "dft", "known_error": "In our tests of r²SCAN on nine mostly stiff crystals without moments, the gap's dE/d ln V was on average 1.0 eV from the measured one and its dE/dP 7 meV per GPa, though a soft crystal's error per GPa can be many times that."}, "caution": "The crystal's structure or ground state is in some doubt; see the notes after the results.", "structure": {"cell": {"a": 4.276, "c": 52.257}, "sites": [["Cd", "3a", 0, 0, 0], ["In", "3a", 0, 0, 0.1996], ["In", "3a", 0, 0, 0.3983], ["In", "3a", 0, 0, 0.6003], ["In", "3a", 0, 0, 0.7988], ["As", "3a", 0, 0, 0.1489], ["As", "3a", 0, 0, 0.5496], ["As", "3a", 0, 0, 0.748], ["As", "3a", 0, 0, 0.9504], ["S", "3a", 0, 0, 0.3504]], "relaxed_in": "r²SCAN+rVV10", "starting_structure": "a calculated one from the Materials Project"}, "values": {"gap_slope_with_pressure_meV_per_GPa": 66.9, "gap_slope_with_log_volume_eV": -4.01, "least_direct_gap_slope_with_log_volume_eV": -4.01, "hydrostatic_bulk_modulus_GPa": 60.0}, "ground_state": {"method": "r²SCAN+rVV10", "program": "dft", "energy_above_hull_meV_per_atom": 13, "band_gap_eV": 0.16, "magnetic_order": "none"}, "notes_on_the_results": {"notes": ["With 1% less and more volume (steps of 0.01 in ln V), and the shape and atoms relaxed, the pressure changes by +0.61 and −0.59 GPa, which is a bulk modulus of 60.0 GPa. Each 1% of volume changes a by 0.33% and c by 0.33%.", "The r²SCAN+rVV10 gap changes by +40 meV when squeezed and by −40 meV when stretched, so dE/d ln V is −4.01 eV and dE/dP is 66.9 meV per GPa.", "The gap stays direct, so the least direct gap has nearly the same slope.", "The remaining notes are on the crystal's structure and ground state.", "In r²SCAN+rVV10, a gap as narrow as this crystal's is often half the real one, or less."]}, "run_times": {"this_property": ["r²SCAN+rVV10 relaxation in a fixed cell, 5 runs (10 atoms, 169 k-points): from 13 s (1 step) to 82 s (4 steps) on 16 vCPUs, summing to 3.1 min.", "r²SCAN+rVV10 single point with band energies, 3 runs (10 atoms, 100 k-points, bands at 55 k-points): 11 to 12 s each on 16 vCPUs (AMD EPYC), summing to 35 s.", "Together these used 59 vCPU-minutes."]}}